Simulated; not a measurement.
{"formula": "LaSc(BO3)2", "space_group": "R-3", "property": "infrared spectrum", "method": {"name": "r²SCAN, from the harmonic vibrations at Γ and the Born charges", "program": "dft", "known_error": "In our tests of r²SCAN on 200 measured infrared and Raman lines of 41 crystals, half of the frequencies were within 1.6% and nine in ten within 7%, soft ones worst, but no intensity was compared with a measurement."}, "notes": ["By symmetry, the optical modes are 4Ag + 4Eg, seen in Raman spectra alone; and 5Au + 5Eu, seen in infrared spectra alone.", "Only a few kinds of bond are examined in naming a mode's motion, so it may also stretch others.", "The lines are at their harmonic, transverse frequencies. Stability away from Γ wasn't calculated. Intensities are areas, averaged over directions and for a mole of the formula as it's written. A relative one has the largest as 100, and is null where symmetry forbids the line. Brackets give the direction of the field that is absorbed. Only the main shares of the kinetic energy are given.", "The remaining notes are on the crystal's structure and ground state.", "The gap in r²SCAN is typically 20 to 30% too narrow, by our tests."], "structure": {"cell": {"a": 4.978, "c": 16.524}, "sites": [["La", "3a", 0, 0, 0], ["Sc", "3b", 0, 0, 0.5], ["B", "6c", 0, 0, 0.2413], ["O", "18f", 0.0379, 0.4145, 0.9101]], "relaxed_in": "r²SCAN", "starting_structure": "a calculated one, made by putting other elements into a structure from the Materials Project or the Crystallography Open Database and relaxing it with the learned potential PET-OMat"}, "values": {"infrared_active_lines": 10, "strongest_line_cm-1": 1223, "its_intensity_km_per_mol": 5884, "total_intensity_km_per_mol": 10257, "highest_polar_longitudinal_frequency_cm-1": 1372, "lines": [{"frequency_cm-1": 91, "symmetry": "Eu (⊥ c)", "relative_intensity": 6, "raman_active": false, "kinetic_energy": "O 46%, La 41%"}, {"frequency_cm-1": 110, "symmetry": "Au (∥ c)", "relative_intensity": 3, "raman_active": false, "kinetic_energy": "O 66%, La 30%"}, {"frequency_cm-1": 189, "symmetry": "Eg", "relative_intensity": null, "raman_active": true, "kinetic_energy": "O 89%", "motion": "shifts BO₃ groups"}, {"frequency_cm-1": 222, "symmetry": "Eu (⊥ c)", "relative_intensity": 1, "raman_active": false, "kinetic_energy": "O 66%, Sc 21%", "motion": "turns BO₃ groups"}, {"frequency_cm-1": 230, "symmetry": "Ag", "relative_intensity": null, "raman_active": true, "kinetic_energy": "O 91%", "motion": "turns BO₃ groups"}, {"frequency_cm-1": 266, "symmetry": "Au (∥ c)", "relative_intensity": 5, "raman_active": false, "kinetic_energy": "O 69%, La 21%", "motion": "turns BO₃ groups"}, {"frequency_cm-1": 326, "symmetry": "Eu (⊥ c)", "relative_intensity": 37, "raman_active": false, "kinetic_energy": "Sc 54%, O 42%", "motion": "stretches Sc–O"}, {"frequency_cm-1": 348, "symmetry": "Au (∥ c)", "relative_intensity": 10, "raman_active": false, "kinetic_energy": "Sc 79%", "motion": "stretches Sc–O"}, {"frequency_cm-1": 351, "symmetry": "Eg", "relative_intensity": null, "raman_active": true, "kinetic_energy": "O 95%", "motion": "turns BO₃ groups"}, {"frequency_cm-1": 431, "symmetry": "Ag", "relative_intensity": null, "raman_active": true, "kinetic_energy": "O 77%, B 23%", "motion": "shifts BO₃ groups"}, {"frequency_cm-1": 610, "symmetry": "Eu (⊥ c)", "relative_intensity": 2, "raman_active": false, "kinetic_energy": "O 89%", "motion": "bends BO₃ groups"}, {"frequency_cm-1": 618, "symmetry": "Eg", "relative_intensity": null, "raman_active": true, "kinetic_energy": "O 91%", "motion": "bends BO₃ groups"}, {"frequency_cm-1": 725, "symmetry": "Au (∥ c)", "relative_intensity": 9, "raman_active": false, "kinetic_energy": "B 80%, O 20%", "motion": "bends BO₃ groups"}, {"frequency_cm-1": 751, "symmetry": "Ag", "relative_intensity": null, "raman_active": true, "kinetic_energy": "B 68%, O 32%", "motion": "bends BO₃ groups"}, {"frequency_cm-1": 947, "symmetry": "Au (∥ c)", "relative_intensity": 0, "raman_active": false, "kinetic_energy": "O 99%", "motion": "stretches B–O symmetrically"}, {"frequency_cm-1": 954, "symmetry": "Ag", "relative_intensity": null, "raman_active": true, "kinetic_energy": "O 100%", "motion": "stretches B–O symmetrically"}, {"frequency_cm-1": 1223, "symmetry": "Eu (⊥ c)", "relative_intensity": 100, "raman_active": false, "kinetic_energy": "B 75%, O 25%", "motion": "stretches B–O antisymmetrically"}, {"frequency_cm-1": 1242, "symmetry": "Eg", "relative_intensity": null, "raman_active": true, "kinetic_energy": "B 75%, O 25%", "motion": "stretches B–O antisymmetrically"}]}, "ground_state": {"method": "r²SCAN", "program": "dft", "energy_above_hull_meV_per_atom": 16, "magnetic_order": "none"}, "notes_on_the_results": {"notes": ["The Born charges, as means over directions and each element's atoms, are 4.23 for La, 3.97 for Sc, 2.24 for B and −2.11 for O. A line's dipole needn't follow from the mean Born charges, since their principal values run from 0.64 to 3.03 for B and from −2.85 to −1.14 for O."]}, "run_times": {"this_property": ["r²SCAN DFPT Γ-point phonons, permittivity and Born charges with their ground state (10 atoms, 81 k-points, further k-points of its own for the field's response): 21 s on 4 vCPUs (AMD EPYC 9R45)."]}}